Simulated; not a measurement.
{"formula": "Ga3AlAs4", "space_group": "P-43m", "property": "point defect", "of": {"defect": "Ga on Al's site"}, "method": {"name": "DD-RSH-CAM supercell at one k-point, with the atoms relaxed from where r²SCAN left them after a search in PBEsol, and corrected for its size, with r²SCAN's changes of energy in a larger supercell of 96 atoms", "program": "VASP 6.6.1, with our DFT code for the band gap and the permittivities, and pydefect 0.10.1 for the correction", "known_error": "This sort of defect wasn't checked systematically, but donors' levels deeper than 0.1 eV were 0.4 eV from measured ones on average, and anion vacancies' 0.2 eV; those tests had no larger supercell and no relaxation in the hybrid."}, "notes": ["Charges from +2 to −2 were calculated, in a supercell of 48 atoms whose images lie 9.8 Å apart. There, at one mean-value k-point, away from Γ, VASP relaxed twelve defect structures with PBEsol, and then, with r²SCAN, the best at each charge that the defect held. A relaxation stops, often at its first step in the second functional, once it is predicted to gain under 4 meV more in the first or 8 meV in the second, and that gain is counted. One that runs out of steps may have up to 50 meV left. The size correction (after Kumagai and Oba) uses a static permittivity of 12.6.", "An electron that might trap itself beside it wasn't sought. Only the nearest neighbours are listed, so longer bonds may be left out.", "The remaining notes are on the crystal's structure and ground state.", "The gap in r²SCAN is typically 20 to 30% too narrow, by our tests."], "values": {"host_band_gap_eV": 1.84, "stable_charges": [0], "transition_levels": []}, "structure": {"cell": {"a": 5.671}, "sites": [["Ga", "3c", 0, 0.5, 0.5], ["Al", "1a", 0, 0, 0], ["As", "4e", 0.2498, 0.2498, 0.2498]], "relaxed_in": "r²SCAN", "starting_structure": "an ordered model of a disordered alloy, made by putting other elements into a structure from the Materials Project or the Crystallography Open Database and relaxing it with the learned potential PET-OMat"}, "ground_state": {"method": "r²SCAN", "program": "our DFT code", "energy_above_hull_meV_per_atom": 3, "magnetic_order": "none"}, "notes_on_the_results": {"notes": ["VASP then relaxed the perfect cell and one of the defect's structures in DD-RSH-CAM, on the same lattice. The perfect cell's atoms moved by up to 0.01 Å, which gained 0.01 eV, and the defect's structures were given the same moves beforehand. The valence-band top is the perfect cell's highest level, moved by r²SCAN's step from its k-point to the true top, and the gap of 1.8 eV is DD-RSH-CAM's by our DFT code. DD-RSH-CAM's share of exact exchange falls from 100% at short range to 9% at long range, which is the inverse of the crystal's electronic permittivity, and is half way between at 0.4 Å.", "With r²SCAN, VASP also relaxed the states that are stable or nearly so in a larger supercell, of 96 atoms whose images lie 13.9 Å apart, and corrected them likewise. That changed their energies by +0.01 eV at 0. DD-RSH-CAM wasn't run in that cell, and its energies at those charges are given the same changes.", "The defect is neutral at every Fermi level, with no level found in the gap. No positive state was found to be stable in the gap. No negative state was found to be stable in the gap.", "Counting from the valence-band top, the study from r²SCAN's energies, in HSE06's gap of 1.7 eV, has no level in the gap.", "At a charge of 0, it has 4 As at 2.46 Å, where Al had 4 As at 2.45 Å.", "The defect's own relaxation in DD-RSH-CAM gained 0.00 eV at 0."]}, "run_times": {"this_property": ["Our DFT code, r²SCAN DFPT permittivity and Born charges with their ground state (8 atoms, 128 k-points, 432-point k-mesh for the density and further k-points of its own for the field's response): 56 s on 4 vCPUs (AMD EPYC).", "Our DFT code, RPA@r²SCAN dielectric matrix at one q-point with its ground state (8 atoms, 4 k-points, 761 empty bands, 150 eV screening cutoff): 10 s on 16 vCPUs (Intel Xeon).", "Our DFT code, DD-RSH-CAM single point (8 atoms, 5×5×5 k-mesh): 26 s on 16 vCPUs (AMD EPYC).", "Our DFT code, DD-RSH-CAM's screened stand-in single point with band energies (8 atoms, 5×5×5 k-mesh, bands at 1 k-point): 29 s on 16 vCPUs (AMD EPYC).", "Our DFT code, r²SCAN single point (8 atoms, 54 k-points): 5 s on 4 vCPUs (AMD EPYC).", "Our DFT code, HSE06 single point with band energies (8 atoms, 5×5×5 k-mesh, bands at 1 k-point): 34 s on 16 vCPUs (AMD EPYC).", "Our DFT code, r²SCAN single point with band energies (8 atoms, 5×5×5 k-mesh, bands at 4 k-points): 5 s on 4 vCPUs (AMD EPYC).", "Our DFT code, r²SCAN DFPT Γ-point phonons, permittivity and Born charges with their ground state (8 atoms, 128 k-points, 432-point k-mesh for the density and further k-points of its own for the field's response): 35 s on 16 vCPUs (AMD EPYC).", "pydefect, finite-size charge corrections, 11 runs: 2 to 3 s each on 4 vCPUs (AMD EPYC), summing to 26 s.", "Its runs, timed or not, include those on the perfect crystal, and the semilocal search for the defect's structures."]}}